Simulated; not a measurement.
{"material": "amorphous SiO₂/largely crystalline HfO₂ with an oxide layer of 75% La and 25% Lu", "family": "dipole layers between amorphous silica and largely crystalline hafnia", "design": {"dopant": "Lu", "codopant": "La", "share": 75}, "added_cations_1e14_per_cm2": {"La": 5.44, "Lu": 1.81}, "method": "Learned potentials made this structure. NEP89 quenched the two films, and PET-MAD relaxed them, and then, with every mass set to 25 u, melted the middle of the stack at 5000 K, held it at 3200 K for 4.5 ps, cooled it to 1400 K in 9 ps and then to 100 K, and relaxed it. r²SCAN at 500 eV (PAW, Γ point, dipole correction) then relaxed it for up to 12 steps, towards 0.12 eV/Å. Atoms tagged 0 stayed where the potentials put them, and those tagged 2 moved as one body. The undoped stacks' and crystalline oxides' values were calculated beforehand in the DFT code, with the same PAW files. A threshold shift is the vacuum step of a blank, which is the same stack with a layer of HfO₂, less this stack's.", "check_against_measurements": "This method missed its check: for six elements, differences between mean shifts were 0.32 V off, where 0.25 was allowed and predicting no change gives 0.44. That supports a large change's direction, and not its size. The other quantities are unchecked. No measured shift was compared for Lu.", "limits": "There is no silicon channel, gate metal or fixed charge, and the layer was put at the interface by hand. The potentials have no explicit long-range electrostatics. PET-MAD's energies favour large dipoles more than r²SCAN's do, so it probably exaggerates differences between layers. The slab's free faces can set its gap. The melt's height is fixed by an assumed volume for each oxide, which the added thickness mostly repeats.", "note": "This is one small glass. Its step scatters from glass to glass by 0.6 to 1.2 V, depending on the layer, so only the mean of many is a prediction. A state's shares are as the DFT code divides it among the atoms, and another division would give other shares.", "zero_of_the_shifts": "The blank only adds HfO₂ to HfO₂, which should shift nothing, yet its vacuum step lies 0.26 ± 0.05 V from that of the stack with no layer, for an unknown cause. So the zero of these shifts is unsure by about that much, and those from the blank were mostly more negative than the measured ones.", "threshold_shift_of_all_cells_V": {"mean": -0.518, "standard_error": 0.065, "cells": 128, "mean_from_the_stack_with_no_layer": -0.254}, "r2SCAN": {"vacuum_step_hafnia_less_silica_eV": -1.203, "slab_gap_eV": 4.303, "highest_filled_state_shares": {"Si": 0.0, "O": 0.93, "Hf": 0.03, "La": 0.01, "Lu": 0.02}, "lowest_empty_state_shares": {"Si": 0.01, "O": 0.42, "Hf": 0.38, "La": 0.18, "Lu": 0.0}, "threshold_shift_V": -0.34, "largest_force_left_eV_per_angstrom": 0.188, "dopants": {"La": {"effective_coordination_number": 4.92, "oxygen_bond_angstrom": 2.431, "share_of_its_oxygens_on_Si": 0.44, "share_of_its_oxygens_on_Hf": 0.52}, "Lu": {"effective_coordination_number": 4.93, "oxygen_bond_angstrom": 2.179, "share_of_its_oxygens_on_Si": 0.6, "share_of_its_oxygens_on_Hf": 0.3}}, "Si_O_Si_bridges": 41, "oxygens_on_one_Si": 13, "O_O_bonds": 0}, "structure_from_the_learned_potentials": {"cell_angstrom": [10.5, 10.5, 29.0], "elements": "Si O Si Si Si O O O O Si O O Si O O O O O Si O O Si O O Si Si O Si O Si O O O O Si O O Si O Si O O O Si Si O Si Si Si O Si O O O Si O O O O O O O O Si O O O O O Si O O Hf O Hf O O O O O O Hf O O O Hf Hf O Hf O O Hf Hf Hf O O Hf O Hf O O Hf Hf Hf O Hf O O O Hf O O Hf Hf Hf O O O O O O Hf O O Hf O O O O O O O O O O Hf O O Hf Hf O O O O La O O La O La Lu La O O La O O O La Lu O O O O", "tags": "00001001110001000001110011011001110110111000011011000011100110111100100022121212221221212222211121112112212222112212212112211122222111111211111111111111111111111111", "positions_angstrom": [[8.664, 9.329, 6.155], [10.185, 8.838, 6.094], [7.684, 6.596, 6.008], [7.259, 2.282, 8.434], [7.234, 8.38, 11.608], [2.057, 10.131, 6.076], [5.978, 1.662, 7.641], [1.825, 5.926, 11.902], [5.992, 7.334, 14.715], [1.84, 1.804, 8.934], [9.453, 3.037, 5.162], [3.985, 9.291, 7.552], [4.941, 5.082, 6.182], [9.828, 9.61, 9.773], [10.035, 4.465, 7.411], [1.264, 8.725, 8.14], [8.048, 9.364, 7.676], [1.68, 3.224, 8.208], [7.469, 8.053, 8.475], [3.762, 7.149, 13.35], [3.692, 7.159, 9.261], [5.241, 0.063, 11.164], [6.226, 5.941, 5.665], [8.746, 0.332, 5.545], [2.923, 1.581, 11.938], [4.366, 5.71, 9.183], [8.416, 2.32, 7.319], [9.596, 0.71, 9.803], [2.367, 1.879, 10.457], [5.539, 1.998, 6.095], [4.389, 0.881, 5.824], [9.77, 6.088, 12.103], [0.293, 7.246, 10.035], [8.095, 1.174, 9.435], [3.386, 0.126, 6.866], [0.336, 1.216, 8.86], [0.486, 4.78, 9.893], [2.026, 5.938, 6.029], [6.478, 9.795, 11.894], [5.337, 6.81, 13.354], [6.965, 3.564, 9.324], [6.88, 1.986, 5.172], [7.811, 8.13, 5.407], [4.512, 8.522, 8.853], [0.859, 4.606, 8.325], [9.888, 1.237, 11.308], [0.003, 1.437, 12.772], [1.22, 8.806, 6.519], [0.501, 5.981, 11.016], [4.478, 4.885, 10.48], [9.922, 4.499, 5.782], [8.8, 5.603, 5.386], [1.813, 5.718, 7.63], [5.887, 7.891, 8.334], [9.518, 7.237, 13.256], [10.293, 2.916, 13.334], [6.157, 7.214, 11.991], [4.932, 5.23, 7.785], [3.539, 5.602, 5.563], [1.786, 9.264, 10.754], [3.896, 0.244, 12.122], [0.9, 5.006, 5.266], [4.71, 9.487, 10.083], [0.715, 8.753, 9.679], [7.68, 8.099, 10.072], [8.505, 8.349, 12.575], [4.967, 3.49, 5.871], [1.839, 7.519, 5.776], [5.406, 5.165, 13.375], [8.409, 1.913, 5.748], [7.998, 6.759, 7.623], [3.024, 1.074, 8.109], [6.298, 5.194, 22.312], [7.41, 3.445, 22.022], [4.501, 0.062, 19.642], [10.131, 10.442, 21.824], [7.632, 8.793, 16.683], [7.74, 1.696, 23.836], [0.452, 9.992, 17.726], [4.931, 1.692, 23.788], [10.13, 3.438, 21.82], [3.634, 10.442, 23.411], [6.118, 1.524, 20.051], [2.161, 10.441, 22.019], [7.411, 10.447, 22.023], [2.063, 8.728, 18.204], [1.046, 1.692, 22.301], [3.635, 2.029, 19.935], [1.048, 8.692, 22.304], [2.489, 8.693, 23.834], [2.489, 1.694, 23.827], [8.886, 3.442, 23.409], [1.048, 5.191, 22.302], [2.15, 3.433, 19.743], [8.397, 7.166, 19.163], [7.057, 3.328, 18.498], [6.299, 8.696, 22.31], [9.391, 4.992, 18.558], [7.378, 5.384, 18.395], [9.404, 1.889, 18.624], [4.882, 10.445, 21.828], [4.603, 6.926, 19.82], [10.348, 6.625, 19.542], [8.885, 10.444, 23.411], [7.742, 5.193, 23.838], [7.469, 1.356, 18.214], [10.183, 1.693, 23.781], [4.932, 5.193, 23.787], [2.16, 6.942, 22.02], [6.295, 1.695, 22.312], [8.013, 1.155, 16.278], [3.351, 10.374, 15.1], [3.634, 6.941, 23.412], [3.632, 3.442, 23.411], [10.329, 0.152, 19.567], [10.128, 6.941, 21.82], [4.932, 8.692, 23.784], [3.425, 8.544, 19.743], [2.489, 5.192, 23.833], [0.678, 8.751, 20.063], [8.379, 10.214, 19.218], [8.888, 6.942, 23.412], [7.742, 8.698, 23.838], [1.018, 1.717, 20.167], [5.208, 3.344, 19.508], [1.573, 3.568, 17.872], [4.881, 6.942, 21.828], [10.184, 5.19, 23.777], [4.881, 3.442, 21.829], [2.161, 3.444, 22.016], [10.184, 8.687, 23.78], [5.92, 8.736, 20.233], [3.689, 5.031, 19.486], [5.891, 10.36, 18.088], [8.873, 4.009, 16.028], [7.206, 8.663, 18.61], [1.047, 5.128, 20.233], [7.41, 6.946, 22.028], [8.927, 2.407, 14.783], [10.115, 3.351, 17.481], [0.258, 2.084, 16.038], [0.88, 7.089, 17.989], [8.819, 6.612, 14.54], [3.354, 7.75, 16.986], [3.927, 5.274, 16.762], [1.613, 1.034, 12.819], [3.19, 0.021, 18.078], [2.265, 8.908, 12.929], [6.195, 5.22, 20.097], [4.949, 9.12, 16.028], [7.33, 5.197, 14.845], [2.626, 1.823, 16.182], [6.388, 5.197, 16.694], [7.48, 3.302, 13.751], [6.246, 3.494, 11.507], [3.668, 2.867, 12.508], [5.608, 1.521, 10.727], [2.959, 4.164, 15.123], [9.482, 9.533, 15.731], [3.17, 4.833, 13.112], [0.252, 8.163, 13.806], [9.656, 0.55, 13.885], [4.406, 3.163, 17.671], [5.828, 7.08, 18.262]]}, "structure_after_r2SCAN": {"cell_angstrom": [10.5, 10.5, 29.0], "elements": "Si O Si Si Si O O O O Si O O Si O O O O O Si O O Si O O Si Si O Si O Si O O O O Si O O Si O Si O O O Si Si O Si Si Si O Si O O O Si O O O O O O O O Si O O O O O Si O O Hf O Hf O O O O O O Hf O O O Hf Hf O Hf O O Hf Hf Hf O O Hf O Hf O O Hf Hf Hf O Hf O O O Hf O O Hf Hf Hf O O O O O O Hf O O Hf O O O O O O O O O O Hf O O Hf Hf O O O O La O O La O La Lu La O O La O O O La Lu O O O O", "tags": "00001001110001000001110011011001110110111000011011000011100110111100100022121212221221212222211121112112212222112212212112211122222111111211111111111111111111111111", "positions_angstrom": [[8.664, 9.329, 6.155], [10.185, 8.838, 6.094], [7.684, 6.596, 6.008], [7.259, 2.282, 8.434], [7.185, 8.437, 11.571], [2.057, 10.131, 6.076], [5.978, 1.662, 7.641], [1.77, 6.015, 11.859], [6.016, 7.328, 14.601], [1.818, 1.788, 8.896], [9.453, 3.037, 5.162], [3.985, 9.291, 7.552], [4.941, 5.082, 6.182], [9.802, 9.621, 9.75], [10.035, 4.465, 7.411], [1.264, 8.725, 8.14], [8.048, 9.364, 7.676], [1.68, 3.224, 8.208], [7.469, 8.053, 8.475], [3.71, 7.082, 13.41], [3.669, 7.169, 9.232], [5.238, 0.092, 11.093], [6.226, 5.941, 5.665], [8.746, 0.332, 5.545], [2.943, 1.586, 11.875], [4.304, 5.71, 9.154], [8.416, 2.32, 7.319], [9.611, 0.72, 9.727], [2.314, 1.87, 10.427], [5.539, 1.998, 6.095], [4.389, 0.881, 5.824], [9.702, 6.092, 12.036], [0.247, 7.266, 9.987], [8.095, 1.186, 9.428], [3.386, 0.126, 6.866], [0.331, 1.177, 8.733], [0.469, 4.785, 9.885], [2.026, 5.938, 6.029], [6.527, 9.909, 11.82], [5.296, 6.824, 13.272], [6.986, 3.596, 9.28], [6.88, 1.986, 5.172], [7.811, 8.13, 5.407], [4.512, 8.522, 8.853], [0.859, 4.606, 8.325], [10.009, 1.305, 11.174], [0.045, 1.493, 12.659], [1.22, 8.806, 6.519], [0.447, 6.012, 10.971], [4.354, 4.883, 10.458], [9.922, 4.499, 5.782], [8.8, 5.603, 5.386], [1.813, 5.718, 7.63], [5.887, 7.891, 8.334], [9.471, 7.219, 13.209], [10.277, 2.973, 13.188], [5.989, 7.366, 11.897], [4.932, 5.23, 7.785], [3.539, 5.602, 5.563], [1.758, 9.308, 10.718], [3.921, 0.266, 12.086], [0.9, 5.006, 5.266], [4.699, 9.447, 10.103], [0.692, 8.774, 9.661], [7.686, 8.099, 10.07], [8.402, 8.318, 12.596], [4.967, 3.49, 5.871], [1.839, 7.519, 5.776], [5.413, 5.188, 13.227], [8.409, 1.913, 5.748], [7.998, 6.759, 7.623], [3.024, 1.074, 8.109], [6.263, 5.259, 22.008], [7.374, 3.509, 21.718], [4.484, 0.126, 19.388], [10.096, 10.507, 21.52], [7.626, 8.844, 16.458], [7.705, 1.76, 23.532], [0.487, 10.124, 17.513], [4.896, 1.757, 23.484], [10.095, 3.502, 21.516], [3.598, 10.506, 23.107], [6.111, 1.571, 19.785], [2.126, 10.506, 21.715], [7.376, 10.512, 21.718], [2.015, 8.798, 18.129], [1.011, 1.756, 21.997], [3.621, 2.053, 19.681], [1.013, 8.757, 21.999], [2.454, 8.758, 23.529], [2.453, 1.759, 23.523], [8.85, 3.507, 23.105], [1.012, 5.255, 21.998], [2.169, 3.501, 19.468], [8.403, 7.22, 18.948], [7.064, 3.388, 18.286], [6.263, 8.761, 22.006], [9.386, 5.048, 18.293], [7.361, 5.446, 18.156], [9.367, 1.962, 18.373], [4.847, 10.51, 21.524], [4.548, 7.073, 19.422], [10.322, 6.669, 19.243], [8.85, 10.509, 23.106], [7.707, 5.258, 23.534], [7.427, 1.418, 17.961], [10.148, 1.758, 23.476], [4.897, 5.258, 23.482], [2.125, 7.007, 21.716], [6.26, 1.76, 22.007], [7.96, 1.182, 16.037], [3.146, 10.016, 14.953], [3.599, 7.006, 23.108], [3.596, 3.507, 23.107], [10.284, 0.268, 19.305], [10.093, 7.006, 21.516], [4.896, 8.756, 23.479], [3.372, 8.732, 19.69], [2.454, 5.256, 23.528], [0.664, 8.816, 19.797], [8.361, 10.299, 18.98], [8.852, 7.007, 23.107], [7.706, 8.763, 23.533], [0.999, 1.805, 19.866], [5.208, 3.394, 19.249], [1.595, 3.61, 17.586], [4.845, 7.007, 21.523], [10.148, 5.255, 23.473], [4.845, 3.507, 21.524], [2.126, 3.508, 21.711], [10.148, 8.752, 23.475], [5.881, 8.792, 19.928], [3.703, 5.035, 19.178], [5.882, 10.398, 17.827], [8.842, 4.007, 15.814], [7.244, 8.724, 18.38], [1.057, 5.194, 19.922], [7.375, 7.01, 21.723], [8.87, 2.409, 14.588], [10.119, 3.404, 17.244], [0.218, 2.065, 15.843], [0.763, 7.254, 17.666], [8.824, 6.567, 14.502], [3.502, 7.534, 17.374], [3.836, 5.129, 16.551], [1.656, 1.112, 12.819], [3.211, -0.015, 17.768], [2.254, 8.878, 12.889], [6.163, 5.297, 19.813], [4.895, 8.981, 15.975], [7.28, 5.187, 14.687], [2.518, 1.703, 15.931], [6.3, 5.16, 16.501], [7.416, 3.288, 13.566], [6.191, 3.46, 11.418], [3.734, 2.867, 12.386], [5.534, 1.514, 10.519], [2.865, 4.049, 14.883], [9.505, 9.549, 15.557], [3.151, 4.834, 12.937], [0.2, 8.167, 13.719], [9.664, 0.577, 13.704], [4.417, 3.071, 17.421], [5.939, 7.148, 17.988]]}, "run_times": ["melt and quench of 2 cells with the learned potential PET-MAD, 64 runs (164 atoms): 2,238 to 6,788 s each on 4 vCPUs (AMD EPYC, Intel Xeon).", "r²SCAN relaxation, 128 runs (164 atoms): 142 to 1,430 s each on 16 vCPUs (AMD EPYC, Intel Xeon).", "HSE06 single point, 4 runs (164 atoms): 454 to 847 s each on 16 vCPUs (AMD EPYC, Intel Xeon)."]}